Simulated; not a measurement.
{"material": "amorphous Zr₇₄Si₂₆ oxide", "family": "optical oxide films and glasses", "design": {"base": "Zr", "second": "Si", "second_percent": 26, "third": null, "third_percent": 0, "fourth": null, "fourth_percent": 0}, "nominal_atomic_percent": {"O": 66.67, "Si": 8.67, "Zr": 24.67}, "method": "One cell of this glass, which learned potentials quenched from the melt and DFT then relaxed. One cell's values scatter about the glass's. Springs kept the hot anions from pairing. So fast a quench leaves more disorder than a real glass has, and the composition may really crystallise or unmix. VASP then calculated the cells in r²SCAN+rVV10 at one k-point, without spin. A cell counts as relaxed if no force is over 0.15 eV/Å. A learned potential proposes how the ions follow a strain or a field, and directions in which it slides are pinned. That can leave one cell's modulus a fifth too high. The moduli are Voigt's averages, an upper bound. Neighbours are counted within 1.32 times the cation's usual distance to its three nearest anions, and their means are over the cations. The mean bond length averages each kind of bond's median. The formation energy is from the elements' crystals and molecules, whose runs had their own cutoff and k-meshes, with no correction. The electrons' responses are plain r²SCAN's. The spectrum is of independent electrons on a finer mesh, with the empty bands raised by HSE06's shift. Tauc's line is fitted where α is 30,000 to 200,000 per cm, and no gap is given where it ends well below the cells' lowest transitions. The index is at 633 nm, from ε∞ in a finite field, with that spectrum's dispersion.", "check_against_measurements": {"summary": "Against measurements on dense films and bulk glasses of oxides and oxynitrides, this method's mean error, and its root-mean-square error in a change, were: density 1% low and 5% (45 cases); Young's modulus 18% low and 21% (29 cases); index 1% high and 3% (34 cases); dielectric constant κ 3% low and 37% (76 cases); Tauc gap 13% low and 23% (31 cases, and 1 with no value). Over amorphous materials of all sorts, they were 1% high and 2% for 50 bond lengths, and 1% high and 13% for 53 coordination numbers. No formation energy or thermal conductivity was compared.", "properties": {"density": {"bar": "met", "least_change_taken_as_resolved": "12%"}, "Young's modulus": {"bar": "missed, with an error in a change of 21% (23% among films), against a bar of 11% and 64% for predicting no change", "least_change_taken_as_resolved": "26%"}, "refractive index": {"bar": "missed, with an error in a change of 4.1% among films, against a bar of 3.5% and 19% for predicting no change", "least_change_taken_as_resolved": "7%"}, "dielectric constant κ": {"bar": "missed, with an error in a change of 37% (45% among films), against a bar of 15% and 90% for predicting no change", "least_change_taken_as_resolved": "57%"}, "Tauc gap": {"bar": "missed, with an error in a change of 23%, against a bar of 9% and 39% for predicting no change", "least_change_taken_as_resolved": "26%"}, "mean bond length": {"bar": "missed, with an error in a change of 2.7% among films, against a bar of 2% and 22% for predicting no change", "least_change_taken_as_resolved": "4%"}, "mean coordination number": {"bar": "missed, with an error in a change of 13% (15% among films), against a bar of 10% and 69% for predicting no change", "least_change_taken_as_resolved": "17%"}}}, "known_limit": "In the comparison with measurements, five of nine films with much La or Zr had a calculated κ of 1.6 to 1.8 times the measured one, though two of LaLuO₃ had a third too little. So a rise in κ that comes from adding either may not be real.", "atoms_in_the_cell": {"O": 66, "Si": 8, "Zr": 25}, "density_g_per_cm3": 4.642, "youngs_modulus_gpa": 127.163, "mean_coordination": 5.697, "mean_bond_length_angstrom": 2.037, "formation_energy_ev_per_atom": -3.473, "static_dielectric_constant": 15.968, "refractive_index": 2.014, "tauc_gap_ev": 5.398, "bulk_modulus_gpa": 102.945, "shear_modulus_gpa": 49.131, "electronic_dielectric_constant": 3.933, "hse06_gap_between_levels_at_gamma_ev": 5.274, "failures": [], "structure_from_the_learned_potential": {"cubic_cell_side_angstrom": 10.847, "positions_angstrom": {"O": [[6.264, 6.102, 9.298], [0.329, 6.707, 3.419], [10.774, 2.151, 7.229], [1.614, 9.161, 3.809], [2.683, 10.585, 1.426], [4.723, 2.84, 9.375], [2.258, 10.551, 7.218], [1.326, 7.733, 6.11], [8.376, 0.033, 6.131], [8.591, 6.281, 4.012], [4.61, 3.836, 3.76], [8.63, 9.84, 0.437], [8.527, 6.549, 9.949], [1.919, 2.754, 10.378], [6.084, 0.595, 8.439], [4.9, 0.984, 3.484], [7.917, 0.529, 3.614], [2.804, 2.161, 6.943], [7.966, 5.32, 6.449], [5.946, 3.034, 1.339], [6.965, 5.816, 1.105], [4.737, 3.834, 6.534], [8.063, 1.055, 9.971], [6.221, 2.394, 5.102], [10.666, 10.026, 6.88], [7.808, 3.809, 10.363], [3.768, 7.788, 10.64], [3.647, 8.814, 5.305], [8.736, 2.338, 5.369], [5.868, 0.145, 0.28], [6.528, 8.265, 0.039], [3.178, 8.483, 8.096], [6.576, 8.955, 4.89], [2.73, 6.566, 4.272], [10.164, 4.017, 3.259], [10.763, 1.239, 9.889], [0.733, 1.679, 1.513], [1.521, 4.26, 8.246], [8.56, 9.549, 8.4], [5.556, 6.669, 6.578], [2.276, 1.178, 4.457], [1.852, 3.994, 2.06], [0.437, 7.038, 8.528], [8.79, 8.158, 6.204], [3.726, 5.514, 9.496], [5.747, 6.202, 4.015], [10.651, 10.283, 1.693], [10.786, 4.973, 5.603], [9.177, 8.301, 2.557], [9.605, 5.932, 1.512], [7.457, 4.013, 3.226], [4.95, 0.464, 6.126], [10.568, 3.853, 0.277], [5.618, 8.933, 8.496], [1.076, 9.781, 9.769], [3.154, 5.878, 7.071], [7.23, 3.021, 8.017], [4.023, 5.681, 1.33], [10.577, 8.018, 0.305], [3.605, 0.009, 9.746], [4.778, 9.092, 2.5], [8.486, 2.147, 1.683], [9.869, 4.759, 8.649], [2.512, 4.096, 5.051], [1.651, 6.031, 0.125], [10.561, 0.573, 4.484]], "Si": [[9.759, 8.996, 1.233], [7.046, 6.762, 10.612], [2.281, 8.06, 4.813], [3.241, 6.244, 0.042], [9.675, 6.802, 2.911], [8.99, 0.836, 4.761], [1.115, 3.179, 0.923], [9.1, 9.554, 6.902]], "Zr": [[8.961, 4.312, 4.856], [9.489, 0.894, 0.543], [7.859, 4.904, 8.469], [1.136, 0.982, 6.239], [7.136, 9.976, 9.708], [6.6, 2.025, 3.076], [4.567, 7.076, 8.325], [1.329, 0.071, 2.991], [1.061, 5.826, 7.017], [3.996, 2.326, 5.115], [7.198, 7.156, 5.372], [1.855, 0.522, 10.564], [1.189, 4.888, 3.735], [6.865, 1.542, 6.759], [4.259, 10.351, 7.884], [1.197, 8.932, 8.03], [5.508, 4.981, 2.364], [4.463, 9.543, 0.673], [8.535, 4.17, 1.416], [3.519, 3.762, 8.14], [6.365, 2.23, 10.239], [10.604, 6.217, 10.393], [0.093, 3.05, 8.952], [4.257, 5.455, 5.282], [5.01, 9.888, 4.301]]}}, "structure_relaxed_by_dft": {"cubic_cell_side_angstrom": 10.841, "positions_angstrom": {"O": [[6.247, 6.106, 9.304], [0.333, 6.709, 3.415], [10.758, 2.15, 7.211], [1.621, 9.15, 3.806], [2.689, 10.575, 1.424], [4.74, 2.859, 9.372], [2.255, 10.547, 7.233], [1.323, 7.725, 6.113], [8.373, 0.019, 6.121], [8.587, 6.263, 4.005], [4.597, 3.842, 3.769], [8.624, 9.841, 0.421], [8.512, 6.566, 9.942], [1.923, 2.762, 10.358], [6.081, 0.6, 8.431], [4.897, 0.991, 3.454], [7.922, 0.504, 3.591], [2.798, 2.158, 6.952], [7.957, 5.311, 6.435], [5.941, 3.046, 1.345], [6.967, 5.823, 1.112], [4.745, 3.815, 6.531], [8.074, 1.061, 9.939], [6.224, 2.382, 5.083], [10.664, 10.014, 6.878], [7.802, 3.818, 10.354], [3.756, 7.789, 10.643], [3.653, 8.8, 5.308], [8.722, 2.318, 5.354], [5.885, 0.165, 0.294], [6.51, 8.277, 0.05], [3.175, 8.481, 8.096], [6.564, 8.954, 4.908], [2.729, 6.551, 4.279], [10.157, 4.013, 3.256], [10.77, 1.239, 9.872], [0.749, 1.677, 1.505], [1.51, 4.25, 8.229], [8.559, 9.519, 8.392], [5.554, 6.661, 6.58], [2.293, 1.151, 4.457], [1.855, 4.0, 2.056], [0.447, 7.038, 8.536], [8.795, 8.141, 6.184], [3.702, 5.519, 9.497], [5.751, 6.187, 4.019], [10.632, 10.289, 1.705], [10.779, 4.96, 5.597], [9.152, 8.296, 2.557], [9.603, 5.927, 1.51], [7.45, 4.003, 3.22], [4.938, 0.47, 6.116], [10.552, 3.836, 0.277], [5.621, 8.929, 8.495], [1.083, 9.777, 9.787], [3.148, 5.858, 7.072], [7.249, 3.025, 7.999], [4.016, 5.681, 1.338], [10.569, 8.023, 0.314], [3.623, 0.01, 9.746], [4.771, 9.078, 2.514], [8.456, 2.14, 1.659], [9.856, 4.776, 8.639], [2.507, 4.075, 5.053], [1.638, 6.029, 0.142], [10.563, 0.572, 4.484]], "Si": [[9.744, 9.002, 1.238], [7.031, 6.772, 10.615], [2.28, 8.05, 4.817], [3.23, 6.248, 0.055], [9.668, 6.799, 2.909], [8.987, 0.818, 4.748], [1.118, 3.182, 0.916], [9.098, 9.539, 6.889]], "Zr": [[8.947, 4.302, 4.857], [9.491, 0.899, 0.532], [7.84, 4.915, 8.463], [1.142, 0.981, 6.235], [7.136, 9.976, 9.689], [6.611, 2.009, 3.061], [4.557, 7.074, 8.32], [1.343, 0.065, 2.986], [1.043, 5.825, 7.02], [3.998, 2.324, 5.102], [7.186, 7.145, 5.361], [1.873, 0.532, 10.558], [1.193, 4.889, 3.735], [6.867, 1.554, 6.752], [4.26, 10.351, 7.88], [1.197, 8.931, 8.043], [5.508, 4.969, 2.366], [4.478, 9.541, 0.682], [8.525, 4.172, 1.41], [3.516, 3.758, 8.137], [6.364, 2.218, 10.249], [10.591, 6.229, 10.388], [0.075, 3.056, 8.935], [4.258, 5.442, 5.288], [5.004, 9.896, 4.31]]}}, "run_times": ["melt and quench on the learned potential PET-MAD-S 1.6 (with VASP's single points, to correct its pressure), 6 runs (99 to 102 atoms): 4,096 to 9,321 s each on 4 vCPUs (AMD EPYC, Intel Xeon).", "r²SCAN+rVV10 relaxation in VASP, 6 runs (99 to 102 atoms): 292 to 4,348 s each on 16 vCPUs (AMD EPYC).", "r²SCAN response to a field in VASP, 4 runs (99 to 102 atoms): 1,858 to 2,506 s each on 16 vCPUs (AMD EPYC, Intel Xeon).", "r²SCAN+rVV10 force constants in VASP, 4 runs (99 to 102 atoms): 558 to 764 s each on 16 vCPUs (AMD EPYC).", "r²SCAN+rVV10 elastic constants in VASP, 5 runs (99 to 102 atoms): 714 to 1,518 s each on 16 vCPUs (AMD EPYC, Intel Xeon).", "HSE06 levels in VASP, 4 runs (99 to 102 atoms): 163 to 373 s each on 16 vCPUs (AMD EPYC, Intel Xeon).", "r²SCAN optical spectrum in VASP, 4 runs (99 to 102 atoms): 785 to 1,400 s each on 16 vCPUs (AMD EPYC, Intel Xeon).", "r²SCAN+rVV10 elastic constants in VASP, with no result: 1,217 s on 16 vCPUs (AMD EPYC)."]}